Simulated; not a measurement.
{"formula": "BaSrAuN", "space_group": "Cmcm", "property": "lattice thermal conductivity", "of": {"temperature_K": 600}, "method": {"name": "the phonons' Boltzmann equation with three-phonon, four-phonon and isotope scattering, and wave-like tunnelling between branches, on forces from r²SCAN+rVV10", "program": "The DFT code, phono3py 4.13 and FourPhonon 1.3, with our own scripts for the force constants", "known_error": "In our tests near 300 K, some in PBEsol, crystals that were too anharmonic for this method or had imaginary modes came out at 0.3 to 4 times the measured value."}, "notes": ["The crystal is taken as perfectly ordered, and any mixing of its elements on one kind of site, as in a solid solution, would usually lower the conductivity, and greatly if their masses differ widely.", "Wavevectors q are in the reciprocal axes of the conventional cell. After ≡ comes the shortest equivalent one.", "The values leave out spin–orbit coupling.", "The remaining notes are on the crystal's structure and ground state.", "The ground state's two gaps alone don't show whether spin–orbit coupling has inverted the bands."], "caution": "Some of these results are doubtful; see the notes after them.", "structure": {"cell": {"a": 3.85, "b": 19.541, "c": 5.303}, "sites": [["Ba", "4c", 0, 0.1005, 0.25], ["Sr", "4c", 0, 0.2846, 0.25], ["Au", "4c", 0, 0.457, 0.25], ["N", "4c", 0, 0.6966, 0.25]], "relaxed_in": "r²SCAN+rVV10", "starting_structure": "a calculated one, made by putting other elements into a structure from the Materials Project or the Crystallography Open Database and relaxing it with the learned potential PET-OMat"}, "values": {"conductivity_W_per_m_K": null}, "ground_state": {"method": "r²SCAN+rVV10", "program": "dft", "energy_above_hull_meV_per_atom": 0, "magnetic_order": "none"}, "notes_on_the_results": {"notes": ["The conductivity isn't settled, since at 600 K the calculated widths of its phonons are on average 13.3% of their frequencies, and we trust this perturbation theory only up to 8%. Without four-phonon scattering, whose calculated rates are unsure once they are so high, the mean width would be 7.8%. The fitted force constants give no imaginary phonon.", "The solution itself came to 0.57 W/(m K), as a mean over directions. That and the figures below may be far off, and count as no values. In our tests, crystals that were too anharmonic mostly came out at 0.4 to 0.9 times their measured conductivities, but CuI at 4 times. The force constants were fitted to the forces in 140 randomly displaced supercells, without the long-range forces of Born charges, for which the crystal's gap in r²SCAN+rVV10 is too narrow.", "By direction, the solution came to 0.91 W/(m K) along a, 0.25 along b and 0.55 along c.", "The heat capacity is 1.64 MJ/(m³ K). In displacements as large as classical thermal motion's, the cubic forces are 26% of the harmonic ones. The strongest bonds set that figure, which says little of a loosely held atom. Over all the modes, most of which carry little heat, the phonons' widths are on average 13.3% of their frequencies, and would be 7.8% without four-phonon scattering. Four-phonon collisions make 20% of the scattering of those that carry the heat.", "Half of the heat is carried by phonons below 94 cm⁻¹, and nine tenths below 279, in a spectrum that reaches 412 and whose widest gap runs from 184 to 234. Half is carried by free paths of over 1.4 nm, in modes that hold 7.9% of the heat capacity. Half is carried by phonons that are faster than 1.6 km/s, and half by those that live longer than 1.00 ps. These medians follow whichever modes still carry the heat, so more scattering can raise them. Those figures are of the mean over directions. In the worst one, half of the heat is carried by modes that hold 0.08% of the heat capacity, and the carriers' velocities have a median component that way of 1.3 km/s, and their lifetimes a median of 7.5 ps. In the best, those are 6.0%, 1.4 km/s and 0.94 ps.", "By frequency, in steps of 50 cm⁻¹ from zero, the shares of the heat are 33, 19, 27, 7, 1, 6 and 3%, with 4% above 350. By branch, counted from the lowest at each wavevector, the first 6 carry 5, 16, 10, 1, 1 and 1%, and the other 18 together 66%.", "These are the 8 modes with the largest shares of the heat on this mesh of 1,326 wavevectors, each with its number of equivalent wavevectors, its frequency, speed and lifetime, and their joint share: branch 3 at q = (1/17, 0, 0), ×2, 15 cm⁻¹, 2.8 km/s, 28 ps, 3.0%; branch 2 at q = (0, 0, 1/13), ×2, 9 cm⁻¹, 1.8 km/s, 51 ps, 2.1%; branch 3 at q = (1/17, 1/3, 0), ×4, 23 cm⁻¹, 2.9 km/s, 8.2 ps, 1.7%; branch 2 at q = (1/17, 0, 0), ×2, 9 cm⁻¹, 1.8 km/s, 35 ps, 1.6%; branch 2 at q = (1/17, 1/3, 1/13), ×8, 16 cm⁻¹, 1.7 km/s, 11 ps, 1.4%; branch 3 at q = (0, 1/3, 0), ×2, 19 cm⁻¹, 3.2 km/s, 7.6 ps, 1.3%; branch 2 at q = (0, 1/3, 0), ×2, 9 cm⁻¹, 1.6 km/s, 28 ps, 1.1%; branch 2 at q = (0, 1/3, 1/13), ×4, 14 cm⁻¹, 1.8 km/s, 14 ps, 1.1%. The modes nearest Γ also stand for the longer waves that the mesh misses, so their shares, and those of the lowest frequencies, depend on the mesh. The four-phonon rates are sampled at random, so the lifetime and share of a mode that is scattered mostly that way can be far off.", "It would be 33% higher without four-phonon scattering, the same with one isotope of each element, and the same by relaxation times, which treat every collision as resisting the flow. Tunnelling between modes gives 28% of it, or 0.16 W/(m K), which is left out of the shares of the heat above. Our own correction for the longest sound waves, which phono3py's mesh samples poorly, gives 5% of the conductivity. In grains of 100 nm, whose walls scatter every phonon, it is 0.54 W/(m K), or 95% as much. That includes 0.16 W/(m K) of tunnelling, which was calculated again with the walls' scattering added to the modes' widths. Of the heat in those grains, tunnelling aside, half is carried below 101 cm⁻¹ and nine tenths below 284, and the lowest three branches carry 26%. With tunnelling, the conductivity within such a grain is 0.86 W/(m K) along a, 0.23 along b and 0.52 along c. Tunnelling isn't calculated again for the mean values without four-phonon scattering and with one isotope of each element, but is held at 0.16 W/(m K).", "By the fitted force constants, the lowest optical mode at Γ is 31 cm⁻¹, moving the atoms mostly along c, with 74% of its kinetic energy on Au and 26% on Ba; and the lowest mode of the waves that double the cell, at the zone-boundary point q = (1, 0, 0) ≡ (0, 1, 0), is 14 cm⁻¹, moving the atoms mostly along c, with 45% of its kinetic energy on Au, 33% on Ba and 19% on Sr. Under 40 cm⁻¹ the fit can be off by tens of cm⁻¹, and can hide a weak instability. A mode can be low because its atoms are heavy, so these shares needn't show which atom is held most loosely.", "At 600 K its phonons are strongly damped. Heat then also shifts their frequencies, which is left out, and can change the value by a third or more.", "A separate calculation of its harmonic spectrum, by frozen waves, found no imaginary mode at its own wavevectors.", "The remaining notes are on the crystal's structure and ground state.", "In r²SCAN+rVV10, a gap as narrow as this crystal's is often half the real one, or less."]}, "run_times": {"this_property": ["Drawing of randomly displaced supercells: 1 s on 4 vCPUs (AMD EPYC).", "r²SCAN+rVV10 single point, 144 runs: from 16 s (24 atoms, 36 k-points) to 42 s (32 atoms, 3×3×3 k-mesh) on 16 vCPUs, summing to 60 min.", "phono3py and FourPhonon, phonon Boltzmann transport with three-phonon scattering and randomly sampled four-phonon processes, after a fit of force constants to given forces (8 atoms, 1,326 three-phonon q-points): 4.1 min on 16 vCPUs (AMD EPYC).", "Together these used 17 vCPU-hours."]}}